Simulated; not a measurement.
{"formula": "Li6USe6", "space_group": "R-3m", "property": "effective masses", "method": {"name": "r²SCAN+rVV10 without spin–orbit coupling or phonons, as the bare bands' conductivity masses, averaged over each edge's carriers at 300 K", "program": "The DFT code and BoltzTraP2 26.3.1"}, "notes": ["A carrier's mass is the harmonic mean over directions.", "The distance to the next band is the least at one k-point, among the states within 0.1 eV of the edge.", "A density-of-states mass gives the effective density of states at 300 K, and can lie under the conductivity mass where a band isn't parabolic.", "Values are capped at 50 mₑ. A heavier mass is only rough, and the interpolation's noise can make it far too light.", "In reality an actinide's 5f bands are much changed by spin–orbit coupling and by correlation, which are left out, so the figures for any edge that is made of them are only a rough guide.", "Coordinates of k are in the reciprocal axes of the conventional cell.", "The remaining notes are on the crystal's structure and ground state.", "With spin–orbit coupling a gap in r²SCAN+rVV10 is usually too narrow, so it needn't be nearer the real one than the gap without."], "caution": "Some of these results are doubtful; see the notes after them.", "values": {"electron_mass_mₑ": "over 50", "electron_masses_by_direction_mₑ": {"in the ab plane": "over 50", "along c": "over 50"}, "electron_density_of_states_mass_mₑ": 31, "effective_density_of_conduction_states_at_300_K_per_cm3": 4.3e+21, "conduction_bottom_at": "zone-boundary point k = (0, 1, 0.5)", "distance_to_the_next_conduction_band_eV": 0.26, "hole_mass_mₑ": 0.75, "hole_masses_by_direction_mₑ": {"in the ab plane": 0.65, "along c": 1.1}, "hole_density_of_states_mass_mₑ": 0.74, "effective_density_of_valence_states_at_300_K_per_cm3": 1.6e+19, "valence_top_at": "Γ", "distance_to_the_next_valence_band_eV": 0.68}, "structure": {"cell": {"a": 10.727, "c": 9.736}, "sites": [["Li", "18f", 0.3402, 0, 0], ["U", "3a", 0, 0, 0], ["Se", "18h", 0.1196, 0.8804, 0.1562]], "relaxed_in": "r²SCAN+rVV10", "starting_structure": "a calculated one, made by putting other elements into a structure from the Materials Project or the Crystallography Open Database and relaxing it with the learned potential PET-OMat"}, "ground_state": {"method": "r²SCAN+rVV10", "program": "dft", "energy_above_hull_meV_per_atom": 93, "magnetic_order": "none"}, "notes_on_the_results": {"notes": ["Electrons, whose edge lies at the zone-boundary point k = (0, 1, 0.5): 720 mₑ in the ab plane and 1700 along c, with a harmonic mean of 890. Their density-of-states mass, with all bands and valleys, is 31.0 mₑ. At the edge's own wavevector, the next band lies 0.53 eV higher. Among the states within 0.1 eV of the edge, that vertical distance falls to about 0.26 eV.", "HSE06 puts the conduction bottom at zone-boundary point k = (0.5, 0, 0.5), so the electrons' masses may differ from these.", "With spin–orbit coupling the conduction bottom is at Γ, so the electrons' masses may differ from these.", "The gap of these bands, 0.57 eV, is well under HSE06's with spin–orbit coupling, 1.35, so their edges may be other states than the real ones, or have other shapes.", "The remaining notes are on the crystal's structure and ground state.", "At its size, the gap in r²SCAN+rVV10 is typically 20 to 40% too narrow, by our tests, and can be under half the real one."], "on_the_method": {"known_error": "We have no test on bands as narrow as its electrons', whose masses depend strongly on the functional, and whose real carriers often hop as small polarons."}}, "run_times": {"this_property": ["r²SCAN+rVV10 single point with band energies, 5 runs (13 atoms, 100 k-points): from 7 s (bands at 87 k-points) to 40 s (bands at 320 k-points) on 16 vCPUs, summing to 90 s.", "BoltzTraP2, band interpolation and Boltzmann transport (13 atoms, 5 bands, 139 irreducible k-points): 4 s on 4 vCPUs (AMD EPYC).", "Together these used 24 vCPU-minutes."]}}